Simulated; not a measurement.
{"formula": "Sb2O5", "space_group": "Cmmm", "property": "band gap under pressure", "method": {"name": "r²SCAN, from cells of slightly less and more volume with the shape and atoms relaxed, at 0 K", "program": "dft", "known_error": "In our tests of r²SCAN on nine mostly stiff crystals without moments, the gap's dE/d ln V was on average 1.0 eV from the measured one and its dE/dP 7 meV per GPa, though a soft crystal's error per GPa can be many times that."}, "notes": ["The slopes leave out spin–orbit coupling, which can change them."], "caution": "The crystal's structure or ground state is in some doubt; see the notes after the results.", "structure": {"cell": {"a": 3.906, "b": 12.808, "c": 3.787}, "sites": [["Sb", "4i", 0, 0.1479, 0], ["O", "2a", 0, 0, 0], ["O", "4i", 0, 0.3124, 0], ["O", "4j", 0, 0.1523, 0.5]], "relaxed_in": "r²SCAN", "starting_structure": "a calculated one from the Materials Project"}, "values": {"gap_slope_with_pressure_meV_per_GPa": 74.3, "gap_slope_with_log_volume_eV": -13.9, "least_direct_gap_slope_with_log_volume_eV": -14.4, "hydrostatic_bulk_modulus_GPa": 187}, "ground_state": {"method": "r²SCAN", "program": "dft", "energy_above_hull_meV_per_atom": 90, "band_gap_eV": 0.26, "band_gap_with_spin_orbit_eV": 0.27, "magnetic_order": "none"}, "notes_on_the_results": {"notes": ["With 1% less and more volume (steps of 0.01 in ln V), and the shape and atoms relaxed, the pressure changes by +1.93 and −1.82 GPa, which is a bulk modulus of 187 GPa. Each 1% of volume changes a by 0.44%, b by 0.30% and c by 0.27%.", "The r²SCAN gap changes by +141 meV when squeezed and by −138 meV when stretched, so dE/d ln V is −13.91 eV and dE/dP is 74.3 meV per GPa.", "The least direct gap changes by +145 meV when squeezed and by −143 meV when stretched, so its dE/d ln V is −14.40 eV and its dE/dP is 77.0 meV per GPa.", "The remaining notes are on the crystal's structure and ground state.", "The crystal's relaxation began in space group Pmmn with 14 atoms in the primitive cell, and ended within 0.03 Å of the higher symmetry of space group Cmmm.", "The crystal lies 90 meV per atom above another structure of this formula, a measured one (COD 9011205) in space group C2/c.", "In r²SCAN, a gap as narrow as this crystal's is often half the real one, or less."]}, "run_times": {"this_property": ["r²SCAN relaxation in a fixed cell, 2 runs (7 atoms, 400 k-points): 10 s (2 steps) and 12 s (1 step) on 4 vCPUs (AMD EPYC).", "r²SCAN relaxation in a fixed cell, 4 runs (7 atoms, 400 k-points): from 6 s (2 steps) to 10 s (5 steps) on 16 vCPUs (AMD EPYC), summing to 33 s.", "r²SCAN single point with band energies, 3 runs (7 atoms): from 12 s (216 k-points, bands at 239 k-points) to 15 s (224 k-points, bands at 221 k-points) on 4 vCPUs (Intel Xeon), summing to 42 s.", "Together these used 13 vCPU-minutes."]}}